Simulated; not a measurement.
{"formula": "Hf2ON2", "space_group": "I4/mmm", "property": "band gap", "method": {"name": "HSE06, without phonons or spin–orbit coupling, but for the values that name the coupling", "program": "dft", "known_error": "In our tests on 150 semiconductors to which it gave 1 to 4 eV, HSE06 missed the measured gap by 0.3 eV on average, and was up to about 1 eV too narrow in ionic ones."}, "notes": ["HSE06's band edges were sought on its k-mesh, at points where the ground state's bands lie at or near their edges, and where its own levels pointed to a narrower gap. So a place that symmetry doesn't fix is usually taken from those bands, and is only rough.", "The change that spin–orbit coupling makes to the gap is from HSE06 made self-consistent with it.", "Coordinates of k are in the reciprocal axes of the conventional cell."], "structure": {"cell": {"a": 3.991, "c": 10.852}, "sites": [["Hf", "4e", 0, 0, 0.179], ["O", "2a", 0, 0, 0], ["N", "4d", 0, 0.5, 0.25]], "relaxed_in": "r²SCAN", "starting_structure": "a calculated one from the Open Quantum Materials Database"}, "values": {"band_gap_eV": 3.02, "gap_type": "indirect", "valence_top_at": "near k = (0.23, 0.23, 1)", "conduction_bottom_at": "Γ", "least_direct_gap_eV": 3.37, "least_direct_gap_at": "Γ", "band_gap_with_spin_orbit_eV": 3.04, "least_direct_gap_with_spin_orbit_eV": 3.27}, "ground_state": {"method": "r²SCAN", "program": "dft", "energy_above_hull_meV_per_atom": 46, "band_gap_eV": 2.34, "band_gap_with_spin_orbit_eV": 2.36, "magnetic_order": "none"}, "notes_on_the_results": {"notes": ["The remaining notes are on the crystal's structure and ground state.", "The crystal's relaxation began in space group C2/m with 5 atoms in the primitive cell, and ended within 0.03 Å of the higher symmetry of space group I4/mmm.", "The crystal lies 46 meV per atom above another structure of this formula, one from the Materials Project in space group P1."]}, "run_times": {"this_property": ["HSE06 single point with band energies, 2 runs (5 atoms): 16 s (75 k-points, bands at 1 k-point) and 6.0 min (147 k-points, bands at 6 k-points) on 16 vCPUs (AMD EPYC).", "HSE06+SOC single point with band energies (5 atoms, 75 k-points, bands at 1 k-point): 73 s on 16 vCPUs (AMD EPYC).", "Together these used 2.0 vCPU-hours."]}}